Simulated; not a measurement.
{"formula": "Mg2Ta2VO8", "space_group": "C2/c", "property": "magnetic ground state among collinear orders", "method": {"name": "r²SCAN+U (U = 1 eV on V)", "program": "dft", "known_error": "On oxides and halides with a U in our tests, it told rightly whether a magnet has a net moment or is an antiferromagnet in 158 of 184, missed measured ordered moments by 0.3 μB on average, and gave an order to 10 of 11 that really have none. Its competing phases and elements may have used any of our builds. Put on one zero, their energies agreed within 0.13 meV per atom in nine of ten, but about one magnetic run in fifty ended in another state."}, "notes": ["The moments are spins alone, and a site's is that within a sphere whose radius is about 0.4 of its atom's shortest bond.", "The values with spin–orbit coupling rest on a further run, with no atom moved and the spins started along c. All the others leave it out.", "In our tests on oxides, the gap in r²SCAN with a U missed measured ones by 0.5 eV on average, and was about as often too wide as too narrow."], "caution": "Some of these results are doubtful; see the notes after them.", "values": {"magnetic_order": "antiferromagnetic", "kind_of_order_is_decided_in_this_method": true, "net_moment_μB_per_formula_unit": 0.0, "site_moments_μB": {"V": [2.2, -2.2]}, "with_spin_orbit": {"sizes_of_spin_moments_μB": {"V": 2.2}}, "without_it_on_the_same_k_points": {"sizes_of_spin_moments_μB": {"V": 2.2}}, "list_of_orders": [{"order": "the ground state's order (spins opposed in all of the V–V pairs at 3.12 Å, all at 4.93 Å and all at 9.91 Å)", "energy_meV_per_magnetic_atom": -45}, {"order": "spins opposed in all of the V–V pairs at 3.12 Å, all at 4.93 Å and none at 9.91 Å", "energy_meV_per_magnetic_atom": -45}, {"order": "spins opposed in all of the V–V pairs at 3.12 Å, none at 4.93 Å and half at 9.91 Å", "energy_meV_per_magnetic_atom": -44}, {"order": "spins opposed in half of the V–V pairs at 3.12 Å, half at 4.93 Å and half at 9.91 Å", "energy_meV_per_magnetic_atom": -24}, {"order": "parallel spins", "energy_meV_per_magnetic_atom": 0}]}, "structure": {"cell": {"a": 19.019, "b": 5.955, "c": 5.157, "beta": 89.65}, "sites": [["Mg", "8f", 0.2279, 0.1419, 0.2462], ["Ta", "8f", 0.1167, 0.3355, 0.7472], ["V", "4e", 0, 0.1418, 0.25], ["O", "8f", 0.0602, 0.1257, 0.5942], ["O", "8f", 0.0717, 0.3897, 0.083], ["O", "8f", 0.1869, 0.397, 0.4563], ["O", "8f", 0.1914, 0.146, 0.8834]], "relaxed_in": "r²SCAN+U (U = 1 eV on V)", "starting_structure": "a calculated one from the Materials Project"}, "ground_state": {"method": "r²SCAN+U", "program": "dft", "energy_above_hull_meV_per_atom": 12}, "notes_on_the_results": {"notes": ["By their coarse meshes of k-points, the list's energies can be several meV off.", "The lowest calculated mixture of competing phases rests on the fitted energy of V, with which that metal's compounds are usually off by 0.1 eV for each of its atoms, and seldom by over 0.3. Alloys and other metal-rich compounds of V are left out in r²SCAN+U, and one of them might lower the mixture.", "Spins are opposed in all of the V–V pairs at 3.08 Å. The spins form alternating (001) layers, 2.6 Å apart.", "This is the lowest state found from ten collinear starts. The list's distances and energies, per V, are from rougher runs with fewer k-points, on the structure relaxed from parallel spins. With the two compared states relaxed and with the full k-points, this state lies 50 meV per V below parallel spins. The list leaves out further states, from −24 up."]}}